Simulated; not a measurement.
{"formula": "Cs2HgZn2Br6", "space_group": "P-1", "property": "orbital make-up of the electronic states", "method": {"name": "r²SCAN+rVV10, with Löwdin's projections of the states", "program": "our DFT code", "known_error": "In our tests on 61 crystals, our DFT code and VASP agreed within 0.05 eV on a centre and 1 point on a share nine times in ten, but another choice of orbitals often changes a share by 10 to 60% of itself, and typically moves a centre by 0.1 eV, or by 0.3 for an early metal's d and 0.7 for a metal's p."}, "notes": ["Our DFT code projects the states on free atoms' orbitals, made orthogonal by Löwdin's method, and our own script averages over energy, so counts and shares are approximate.", "A shell's centre is the mean energy of the middle 80% of its filled states, over all its element's atoms, and its marks are the means around their 10% and 90% points. Its count includes its share of the bonds, so a formally empty shell has one too.", "In our tests against measurement (in arXiv:1505.05245 and arXiv:2007.11150), r²SCAN put the d states of Zn and Cd 1.6 to 3.2 eV too high.", "Energies are from the valence-band top, and states are counted down to −17 eV. A shell may have gaps between its marks, so its centre is a mean and needn't be a level. Weight in a distant band can pull a mark far out, and the centre too.", "The shares of the highest filled and the lowest empty state are means over any states that are degenerate with them. Those within 0.3 eV can differ, since a flatter band nearby can outweigh that state.", "The empty d shell of Cs isn't projected on, so the other atoms' shares take in part of that weight.", "These states are calculated without spin–orbit coupling, which would split Br 4p, Cs 5p and Hg 5d.", "The remaining notes are on the crystal's structure and ground state.", "The gap of a halide in r²SCAN+rVV10 is typically 25 to 35% too narrow, by our tests."], "caution": "Some of these results are doubtful; see the notes after them.", "structure": {"cell": {"a": 6.24, "b": 7.422, "c": 9.363, "alpha": 110, "beta": 97.55, "gamma": 90.39}, "sites": [["Cs", "2i", 0.2183, 0.4947, 0.2537], ["Hg", "1a", 0, 0, 0], ["Zn", "2i", 0.1791, 0.0043, 0.6532], ["Br", "2i", 0.2264, 0.0237, 0.3984], ["Br", "2i", 0.2771, 0.7047, 0.6697], ["Br", "2i", 0.306, 0.297, 0.8474]], "relaxed_in": "r²SCAN+rVV10", "starting_structure": "a calculated one from the Alexandria database"}, "values": {"filled_shells": {"Cs 5p": {"electrons_per_atom": 6.0, "centre_eV": -7.02, "lower_mark_eV": -7.1, "upper_mark_eV": -6.9}, "Hg 5d": {"electrons_per_atom": 10.0, "centre_eV": -4.27, "lower_mark_eV": -4.4, "upper_mark_eV": -4.1}, "Zn 3d": {"electrons_per_atom": 10.0, "centre_eV": -5.87, "lower_mark_eV": -6.0, "upper_mark_eV": -5.3}, "Br 4p": {"electrons_per_atom": 5.7, "centre_eV": -1.68, "lower_mark_eV": -3.8, "upper_mark_eV": -0.9}}, "shares_within_0.3_eV_of_the_valence_band_top_percent": {"Br 4p": 42, "the rest": 58}, "shares_within_0.3_eV_of_the_conduction_band_bottom_percent": {"Br 4p": 17, "the rest": 83}, "shares_of_the_highest_filled_state_percent": {"Br 4p": 52, "Zn 3d": 1, "the rest": 47}, "shares_of_the_lowest_empty_state_percent": {"Br 4p": 16, "the rest": 84}}, "ground_state": {"method": "r²SCAN+rVV10", "program": "our DFT code", "energy_above_hull_meV_per_atom": 56, "magnetic_order": "none"}, "notes_on_the_results": {"notes": ["The highest energy at which Cs 5p holds most of the states is −6.94 eV, and the next band begins 0.90 eV above that.", "The rest of the states lies in shells that aren't named, such as most elements' outer s, or in no orbital, as between the atoms. At the valence-band top and conduction-band bottom it is so large that the named shells are a poor description. Most metals' empty p shells aren't projected on, so their neighbours' counts and shares take in part of that weight."]}, "run_times": {"this_property": ["Our DFT code, r²SCAN+rVV10 single point with density of states (11 atoms, 48 k-points, 504-point k-mesh for the density of states): 79 s on 16 vCPUs (Intel Xeon)."]}}